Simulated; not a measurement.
{"material": "amorphous Ca₃₂Nb₂₇Ti₂₁Au₂₀", "family": "amorphous metals", "design": {"base": "Ca", "second": "Nb", "second_percent": 27, "third": "Au", "third_percent": 20, "fourth": "Ti", "fourth_percent": 21}, "nominal_atomic_percent": {"Au": 20.0, "Ca": 32.0, "Nb": 27.0, "Ti": 21.0}, "method": "The learned potential PET-MAD-S 1.6 cooled 6 melts of about 100 atoms (starting temperature 2000 to 2400 K) at 22 to 27 K/ps, with its pressure corrected to DFT's, to 45% of their starting temperature, and then to 300 K in a few ps. r²SCAN then relaxed each glass's atoms and volume at 0 K. So fast a quench leaves more disorder than a real glass has, and the composition may really crystallise or unmix. VASP then calculated the cells in r²SCAN at one k-point, without spin. A cell counts as relaxed if no force is over 0.15 eV/Å. A learned potential proposes how the ions follow a strain, and directions in which it slides are pinned. That can leave one cell's modulus a fifth too high. The moduli are Voigt's averages, an upper bound. Neighbours are counted within the mean of their solid-angle shells, and their means are over the atoms. The mean bond length averages each kind of bond's median. In the list of neighbours alone, the pairs of Ca with any metal are instead counted up to the first minimum in each pair's radial distribution function, pooled over our metallic glasses: 4.20 Å for Au–Ca, 5.02 Å for Ca–Ca, 4.50 Å for Ca–Nb and 4.34 Å for Ca–Ti. For Ca–Nb the pool was too small, and the cutoff is about 1.31 times the sum of the metallic radii. Those minima are broad, and cutoffs that were 0.1 Å shorter would lower the count around Ca by 2%. The longest of those pairs needn't touch. The solid-angle shells leave out a large atom's furthest neighbours, so the mean coordination number is under this list's average of 13.0, and the mean bond length is shorter than it would be over this list's pairs. Counts up to those minima weren't in the check against measurements. The formation energy is from the elements' crystals and molecules, whose runs had their own cutoff and k-meshes, with no correction.", "check_against_measurements": {"summary": "Against measurements on amorphous metals, this method's mean error, and its root-mean-square error in a change, were: density 3% high and 9% (31 cases); Young's modulus 9% low and 17% (58 cases, and 2 with no value). Over amorphous materials of all sorts, they were 1% high and 2% for 50 bond lengths, and 1% high and 13% for 53 coordination numbers. No formation energy or thermal conductivity was compared. Magnetisations were compared almost only for alloys rich in Fe, Co and Ni. The spins start parallel, so a dilute alloy can keep a moment here and really be no ferromagnet, as Co₄₅Y₅₅ did, with 0.12 T.", "properties": {"density": {"bar": "missed, with an error in a change of 9%, against a bar of 5.5% and 80% for predicting no change", "least_change_taken_as_resolved": "10%"}, "Young's modulus": {"bar": "missed, with an error in a change of 17% (20% among films), against a bar of 11% and 81% for predicting no change", "least_change_taken_as_resolved": "22%"}}}, "caution": "Some of these results are doubtful; see the notes after them.", "density_g_per_cm3": {"mean": 6.02, "standard_error": 0.018, "cells": 6}, "youngs_modulus_gpa": null, "mean_coordination": {"mean": 11.893, "standard_error": 0.052, "cells": 6}, "mean_bond_length_angstrom": {"mean": 3.199, "standard_error": 0.004, "cells": 6}, "formation_energy_ev_per_atom": {"mean": -0.089, "standard_error": 0.005, "cells": 6}, "reuss_lower_bound_on_youngs_modulus_gpa": null, "neighbours": {"Au": {"Au": {"number": 0.983, "median_distance_angstrom": 3.284}, "Ca": {"number": 5.483, "median_distance_angstrom": 3.105}, "Nb": {"number": 1.75, "median_distance_angstrom": 2.97}, "Ti": {"number": 1.567, "median_distance_angstrom": 2.793}}, "Ca": {"Au": {"number": 3.427, "median_distance_angstrom": 3.105}, "Ca": {"number": 8.344, "median_distance_angstrom": 3.918}, "Nb": {"number": 2.12, "median_distance_angstrom": 3.575}, "Ti": {"number": 1.604, "median_distance_angstrom": 3.551}}, "Nb": {"Au": {"number": 1.296, "median_distance_angstrom": 2.97}, "Ca": {"number": 2.512, "median_distance_angstrom": 3.575}, "Nb": {"number": 5.0, "median_distance_angstrom": 2.926}, "Ti": {"number": 3.951, "median_distance_angstrom": 2.901}}, "Ti": {"Au": {"number": 1.492, "median_distance_angstrom": 2.793}, "Ca": {"number": 2.444, "median_distance_angstrom": 3.551}, "Nb": {"number": 5.079, "median_distance_angstrom": 2.901}, "Ti": {"number": 3.429, "median_distance_angstrom": 2.899}}}, "notes_on_the_results": {"known_limit": "A later test found that the cells of amorphous Ca₃₂Nb₂₇Ti₂₁Au₂₀ have partly unmixed. On average, Ca is 61% of the atoms in a cell's richer half and 13% in the other, where a random mix would give about 40% and 24%. The means over the cells may therefore depend on their size, and needn't be a uniform film's.", "why_null": "Values of youngs_modulus_gpa and reuss_lower_bound_on_youngs_modulus_gpa that aren't known to be sound are left out."}, "run_times": ["melt and quench on the learned potential PET-MAD-S 1.6 (with VASP's single points, to correct its pressure), 6 runs (99 to 101 atoms): 5,806 to 8,195 s each on 4 vCPUs (AMD EPYC, Intel Xeon).", "r²SCAN relaxation in VASP, 6 runs (99 to 101 atoms): 2,525 to 3,952 s each on 16 vCPUs (AMD EPYC, Intel Xeon).", "r²SCAN elastic constants in VASP, 6 runs (99 to 101 atoms): 3,162 to 4,416 s each on 16 vCPUs (AMD EPYC, Intel Xeon)."]}